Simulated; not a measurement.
{"formula": "YRh2Pd3", "space_group": "Cmmm", "property": "optical response and colour of a metal", "method": {"name": "r²SCAN", "program": "dft", "known_error": "In our tests on 21 metals, its reflectance near 633 nm missed the measured one by 4 percentage points in the median, but by 19 to 28 in copper, TiN and AuAl₂, and in an earlier test by 38 in VN."}, "notes": ["The spectrum is that of independent particles, without local fields or spin–orbit coupling. The free electrons' damping isn't calculated, but taken as 0.1 eV. The transitions between bands are smeared by 0.1 eV, and their lifetimes, which would smooth peaks and dips, are left out.", "A reflectance is a flat surface's at normal incidence, and the colour is that of its mirror reflection in daylight. They and ε are means over polarisations. The film is free-standing and has that mean ε, and the sunlight is AM1.5G. The sphere is far smaller than the wavelength, and a value for a range is a mean over photon energy.", "The lowest plasmon is taken as the first energy at which ε₁ rises through zero with an ε₂ under 2, or under 5 if that zero is sharp. The strongest peak of energy loss can lie far higher. Over 8 eV ε₁ often grazes zero, so the plasmon can be many eV wide, and another zero could have counted. Its energy hasn't been tested against measurement."], "structure": {"cell": {"a": 5.167, "b": 9.105, "c": 4.387}, "sites": [["Y", "2a", 0, 0, 0], ["Pd", "2c", 0.5, 0, 0.5], ["Pd", "4i", 0, 0.3307, 0], ["Rh", "4f", 0.25, 0.25, 0.5]], "relaxed_in": "r²SCAN", "starting_structure": "a guess, made by putting other elements into a known structure and scaling its cell"}, "values": {"unscreened_plasma_energy_of_free_electrons_eV": 5.12, "least_unscreened_plasma_energy_over_polarisations_eV": 4.18, "polarisation_of_plasmon_and_onset": "along c", "lowest_plasmon_eV": 8.75, "interband_onset_eV": null, "reflectance_percent": {"450 nm": 61, "550 nm": 64, "633 nm": 66, "650 nm": 66}, "permittivity_at_633_nm": {"ε1": -11, "ε2": 22}, "interband_ε2": {"0.5 eV": 85, "0.75 eV": 55, "1 eV": 44, "1.25 eV": 36, "1.5 eV": 29, "2 eV": 22, "3 eV": 12, "5 eV": 6.6}, "plasmonic_quality_−ε1/ε2_at_633_nm": 0.48, "colour_CIELAB": {"L*": 84, "a*": 1, "b*": 3, "C*": 3}, "sunlight_absorbed_by_an_opaque_piece_percent": 31, "daylight_through_a_10_nm_film_percent": 21, "width_of_hyperbolic_range_eV": 0.0, "absorption_of_a_small_sphere_in_water_um2_per_um3": {"400 to 700 nm": 15, "700 to 1350 nm": 3.8}, "mean_interband_ε2_from_800_to_2500_nm": 46}, "ground_state": {"method": "r²SCAN", "program": "dft", "energy_above_hull_meV_per_atom": 169, "magnetic_order": "none"}, "notes_on_the_results": {"notes": ["The free electrons' plasma energy is 5.12 eV (5.5 along a, 4.2 along b and 5.6 along c). The plasmon is given for light polarised along c, where the crystal conducts best. With the transitions between bands, the lowest plasmon lies at 8.75 eV, where that polarisation's ε₁ rises through zero and ε₂, with the free electrons' part, is 0.98.", "For light polarised along c, the ε₂ of the transitions between bands is already over 1 at 0.3 eV, the lowest energy that is looked at, so no onset is given. A clear window, in which it stays under 1 just above the plasmon, is looked for only where the plasmon lies under 5 eV.", "At 633 nm, depending on the polarisation, it reflects 65% along a, 63% along b and 70% along c, a contrast of 7 points.", "The absorption of a small sphere of it in water has no strong, clear peak between 0.5 and 5 eV, but rises to 85 μm² per μm³ by 5 eV. The sphere's plasmon needs ε₁ near −3.5 and a small ε₂."]}, "run_times": {"this_property": ["r²SCAN single point with independent-particle optics (6 atoms, 640 k-points, 320-point k-mesh for the optics, 113 bands, k·p interpolation between the k-points): 71 s on 4 vCPUs (AMD EPYC)."]}}